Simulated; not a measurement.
{"formula": "MnGaNbO6", "space_group": "P4_2nm", "property": "band gap and magnetic moments under pressure", "method": {"name": "r²SCAN+U (U = 1.7 eV on Mn), from cells of slightly less and more volume with the shape and atoms relaxed, at 0 K", "program": "dft", "known_error": "In our tests of r²SCAN on nine mostly stiff crystals without moments, the gap's dE/d ln V was on average 1.0 eV from the measured one and its dE/dP 7 meV per GPa, though a soft crystal's error per GPa can be many times that, and those tests say nothing of a magnet's slopes."}, "notes": ["The remaining notes are on the crystal's structure and ground state.", "In our tests on oxides, the gap in r²SCAN with a U missed measured ones by 0.5 eV on average, and was about as often too wide as too narrow.", "r²SCAN+U can choose the wrong magnetic order, or give one to a crystal that really has none."], "values": {"gap_slope_with_pressure_meV_per_GPa": 22.0, "gap_slope_with_log_volume_eV": -5.0, "least_direct_gap_slope_with_log_volume_eV": -5.0, "log_moment_slope_with_log_volume": 0.53, "hydrostatic_bulk_modulus_GPa": 227}, "structure": {"cell": {"a": 4.569, "c": 8.895}, "sites": [["Mn", "2a", 0, 0, 0], ["Ga", "2a", 0, 0, 0.3318], ["Nb", "2a", 0, 0, 0.665], ["O", "4c", 0.1907, 0.1907, 0.1615], ["O", "4c", 0.1932, 0.1932, 0.8375], ["O", "4c", 0.2046, 0.2046, 0.5011]], "relaxed_in": "r²SCAN+U (U = 1.7 eV on Mn)", "starting_structure": "a calculated one from the Alexandria database"}, "ground_state": {"method": "r²SCAN+U", "program": "dft", "energy_above_hull_meV_per_atom": 33, "band_gap_eV": 1.34, "magnetic_order": "antiferromagnetic"}, "notes_on_the_results": {"notes": ["With 2% less and more volume (steps of 0.02 in ln V), and the shape and atoms relaxed, in the same magnetic order, the pressure changes by +4.78 and −4.32 GPa, which is a bulk modulus of 227 GPa. Each 1% of volume changes a by 0.39% and c by 0.22%.", "The r²SCAN+U gap changes by +100 meV when squeezed and by −100 meV when stretched, so dE/d ln V is −5.00 eV and dE/dP is 22.0 meV per GPa.", "The gap stays direct, so the least direct gap has nearly the same slope.", "The integral of the spin density's size, which is 0.38 μB per atom, changes by −1.02% when squeezed and by +1.12% when stretched, so d ln m/d ln V is 0.53."]}, "run_times": {"this_property": ["r²SCAN+U relaxation in a fixed cell, 5 runs (36 atoms, 147 k-points, spin-polarised): from 42 s (2 steps) to 73 s (6 steps) on 16 vCPUs (AMD EPYC), summing to 4.8 min.", "r²SCAN+U single point with band energies, 3 runs (36 atoms, 147 k-points, bands at 31 k-points, spin-polarised): 43 to 47 s each on 16 vCPUs (AMD EPYC), summing to 2.2 min.", "Together these used 1.9 vCPU-hours."]}}